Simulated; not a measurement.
{"series": "the passivants of one O vacancy (at O90, a vacancy of O) in a stack of amorphous Al₂O₃ on amorphous InGaZn₄O₇, by the passivant", "what_changes": "the passivant", "about": "These values are gathered from the members' own records, and the series may have further members that aren't given here. A pair of members is compared in the methods that have both. The methods disagree on it if two put it in opposite orders, each by more than any stated margin, and it's otherwise too close to tell if one is within that margin. Signs are counted likewise. A percentage is null where the mean size is within the margin. Agreement between methods doesn't show that they're right.", "quantities": [{"quantity": "the binding energy against the free atoms or radicals, in eV, with the Fermi level at mid-gap in amorphous InGaZn₄O₇", "methods_and_checks": ["Plane-wave PAW DFT, with waves that fade out about a cutoff of 510 eV and end at 561, the one k-point (¼, ¼, ¼) and 0.01 eV of Gaussian smearing. The meta-GGA r²SCAN and the screened hybrid HSE06 each relaxed all the atoms, at a fixed lattice. The learned potential PET-MAD proposed the forms. Each defect is in its lowest held charge, and a group such as OH is whole unless a note says otherwise. A layer's band edges are calculated apart, in the same functional on a k-mesh, and lined up by the potential at its inner atoms. They are the bulk material's, and lack a thin layer's confinement, though a monolayer's are those of the lone sheet. A crystal's have r²SCAN's shift from spin–orbit coupling, which nothing else has, and a glass's lie in the tails of its bands. Against 10 measured activation energies of H₂'s reaction with dangling bonds and of the H's loss, with zero-point terms, HSE06 was 0.35 eV off on average (16% of their size). That missed our marks, but beat predicting no change between like cases. The others' mean misses were: HISS 0.36 eV (17%), r²SCAN 0.39 eV (18%). At the Si and Ge of a channel, its barriers counted from H₂ in the gas were on average 0.33 eV too low (21%), and its energies to free an H atom 0.48 eV too high (18%). Some of the measured barriers count from H₂ dissolved in the oxide, which could move that first error by 0.1 eV (6%) either way. Those are all in Si, SiGe, SiC or SiO₂, and no other material's, passivant's or step's energy was checked. r²SCAN's anharmonic X–H stretches were on average 2.6% from 12 measured ones, some of them on free surfaces. That failed our check, as it did no better between like cases than predicting no change. Against 10 measured levels of dangling bonds at Si and SiC under SiO₂, HSE06 was 0.58 eV off on average (28% of the gap). That failed our check, as it did no better between like cases than predicting no change. On Si its +1/0 levels were on average 0.31 eV too low (28%), and its 0/−1 levels 0.13 eV too high (12%). On SiC those of a C adatom over a second-layer C, which may not be the measured centre, were 2.01 eV too high (62%). Against 46 measured levels of main-group defects in bulk crystals, placed in the middle of such stacks' channels, HSE06 gave a value for 43, and was 0.13 eV off on average (7% of the gap). That missed our marks, but beat predicting no change between like cases. Against 24 measured levels of transition metals placed likewise, HSE06 was 0.18 eV off on average (13% of the gap). That passed our check. Against 9 measured levels in insulators, which are less surely assigned, HSE06 gave a value for 7, and was 0.54 eV off on average (8% of the insulator's calculated gap), mostly too low. That missed our marks, but beat predicting no change between like cases. Against 36 measured valence offsets at insulators, HSE06 was 0.73 eV off on average (36% of their size), mostly too low. That missed our marks, but beat predicting no change between like cases. HSE06's isotropic hyperfine couplings were a median of 22% from 9 measured ones. That missed our marks, but beat predicting no change between like cases."], "members": [{"member": "2 F", "note": "At mid-gap HSE06 has the charge +2 when bare, and 0 with the passivant. Bare: In charge +2 and +1 the atoms ended in different forms in HSE06 and r²SCAN, so part of their difference is one of structure.", "HSE06": 7.29, "HISS": 7.57, "r²SCAN": 8.5}, {"member": "2 H", "note": "At mid-gap HSE06 has the charge +2 when bare, and +4 with the passivant. In HSE06's charge +4 the passivant has left the vacancy's neighbours, and bonds only to O88 and O138. The stack's own O88 lies within 1.2 Å of the vacant site, so that charge's energies and levels aren't those of an open vacancy. In HSE06's charge +3 the passivant has left the vacancy's neighbours, and bonds only to O88 and O138. That charge's energies and levels are those of the open vacancy with the passivant beside it. In HSE06's charge +2 the passivant has left the vacancy's neighbours, and bonds only to O88 and O138. That charge's energies and levels are those of the open vacancy with the passivant beside it. Bare: In charge +2 and +1 the atoms ended in different forms in HSE06 and r²SCAN, so part of their difference is one of structure. With the passivant: In r²SCAN charge +2 lies 0.11 eV lower, by its relaxation alone, once the defect has moved to a site nearby, which isn't counted here. With the passivant: In HSE06 these atoms have left their sites in the clean stack, by up to 2.2 Å: in charge +4, +3 and +2, O88. The energies and levels of such a charge include that rearrangement."}, {"member": "F", "note": "At mid-gap HSE06 has the charge +2 when bare, and +1 with the passivant. Bare: In charge +2 and +1 the atoms ended in different forms in HSE06 and r²SCAN, so part of their difference is one of structure.", "HSE06": 4.33, "HISS": 4.48, "r²SCAN": 4.92}, {"member": "H", "note": "At mid-gap HSE06 has the charge +2 when bare, and +3 with the passivant. In HSE06's charge +3 the passivant has left the vacancy's neighbours, and bonds only to O88. The stack's own O88 lies within 1.2 Å of the vacant site, so that charge's energies and levels aren't those of an open vacancy. In HSE06's charge +2 the passivant has left the vacancy's neighbours, and bonds only to O88. That charge's energies and levels are those of the open vacancy with the passivant beside it. In HSE06's charge +1 the passivant has left the vacancy's neighbours, and bonds only to O88. That charge's energies and levels are those of the open vacancy with the passivant beside it. Bare: In charge +2 and +1 the atoms ended in different forms in HSE06 and r²SCAN, so part of their difference is one of structure. With the passivant: In HSE06 these atoms have left their sites in the clean stack, by up to 2.2 Å: in charge +3, +2 and +1, O88. The energies and levels of such a charge include that rearrangement."}, {"member": "N", "note": "At mid-gap HSE06 has the charge +2 when bare, and +2 with the passivant. In HSE06's charge +5 the passivant has left the vacancy's neighbours, and bonds only to O88 and O112. The stack's own O88 lies within 1.2 Å of the vacant site, so that charge's energies and levels aren't those of an open vacancy. Bare: In charge +2 and +1 the atoms ended in different forms in HSE06 and r²SCAN, so part of their difference is one of structure. With the passivant: In HSE06 these atoms have left their sites in the clean stack, by up to 2.8 Å: in charge +5, Zn64 and O88; in charge +4, N274 and O88; in charge +3, +2 and +1, O88. The energies and levels of such a charge include that rearrangement. With the passivant: In charge +5 and +4 the atoms ended in different forms in HSE06 and r²SCAN, so part of their difference is one of structure. With the passivant: In HSE06's charge +5 and +4 the stack has rebonded well beyond the defect, and an atom over 5 Å away has moved by over 1 Å. Its energy and levels include that rearrangement. ", "HSE06": 2.63, "HISS": 2.51, "r²SCAN": 3.05}]}, {"quantity": "the energy that passivation takes up, in eV, with atoms exchanged with their elements and the Fermi level at mid-gap in amorphous InGaZn₄O₇"}, {"quantity": "the level +4/+3 with the passivant, in eV over the valence edge of amorphous InGaZn₄O₇", "methods_and_checks": ["Plane-wave PAW DFT, with waves that fade out about a cutoff of 510 eV and end at 561, the one k-point (¼, ¼, ¼) and 0.01 eV of Gaussian smearing. The meta-GGA r²SCAN and the screened hybrid HSE06 each relaxed all the atoms, at a fixed lattice. The learned potential PET-MAD proposed the forms. Each defect is in its lowest held charge, and a group such as OH is whole unless a note says otherwise. A layer's band edges are calculated apart, in the same functional on a k-mesh, and lined up by the potential at its inner atoms. They are the bulk material's, and lack a thin layer's confinement, though a monolayer's are those of the lone sheet. A crystal's have r²SCAN's shift from spin–orbit coupling, which nothing else has, and a glass's lie in the tails of its bands. Against 10 measured activation energies of H₂'s reaction with dangling bonds and of the H's loss, with zero-point terms, HSE06 was 0.35 eV off on average (16% of their size). That missed our marks, but beat predicting no change between like cases. The others' mean misses were: HISS 0.36 eV (17%), r²SCAN 0.39 eV (18%). At the Si and Ge of a channel, its barriers counted from H₂ in the gas were on average 0.33 eV too low (21%), and its energies to free an H atom 0.48 eV too high (18%). Some of the measured barriers count from H₂ dissolved in the oxide, which could move that first error by 0.1 eV (6%) either way. Those are all in Si, SiGe, SiC or SiO₂, and no other material's, passivant's or step's energy was checked. r²SCAN's anharmonic X–H stretches were on average 2.6% from 12 measured ones, some of them on free surfaces. That failed our check, as it did no better between like cases than predicting no change. Against 10 measured levels of dangling bonds at Si and SiC under SiO₂, HSE06 was 0.58 eV off on average (28% of the gap). That failed our check, as it did no better between like cases than predicting no change. On Si its +1/0 levels were on average 0.31 eV too low (28%), and its 0/−1 levels 0.13 eV too high (12%). On SiC those of a C adatom over a second-layer C, which may not be the measured centre, were 2.01 eV too high (62%). Against 46 measured levels of main-group defects in bulk crystals, placed in the middle of such stacks' channels, HSE06 gave a value for 43, and was 0.13 eV off on average (7% of the gap). That missed our marks, but beat predicting no change between like cases. Against 24 measured levels of transition metals placed likewise, HSE06 was 0.18 eV off on average (13% of the gap). That passed our check. Against 9 measured levels in insulators, which are less surely assigned, HSE06 gave a value for 7, and was 0.54 eV off on average (8% of the insulator's calculated gap), mostly too low. That missed our marks, but beat predicting no change between like cases. Against 36 measured valence offsets at insulators, HSE06 was 0.73 eV off on average (36% of their size), mostly too low. That missed our marks, but beat predicting no change between like cases. HSE06's isotropic hyperfine couplings were a median of 22% from 9 measured ones. That missed our marks, but beat predicting no change between like cases."], "members": [{"member": "2 H", "note": "In HSE06 these two charges are never the lowest together. In HSE06's charge +4 the passivant has left the vacancy's neighbours, and bonds only to O88 and O138. The stack's own O88 lies within 1.2 Å of the vacant site, so that charge's energies and levels aren't those of an open vacancy. In HSE06's charge +3 the passivant has left the vacancy's neighbours, and bonds only to O88 and O138. That charge's energies and levels are those of the open vacancy with the passivant beside it. In HSE06's charge +2 the passivant has left the vacancy's neighbours, and bonds only to O88 and O138. That charge's energies and levels are those of the open vacancy with the passivant beside it. Bare: In charge +2 and +1 the atoms ended in different forms in HSE06 and r²SCAN, so part of their difference is one of structure. With the passivant: In r²SCAN charge +2 lies 0.11 eV lower, by its relaxation alone, once the defect has moved to a site nearby, which isn't counted here. With the passivant: In HSE06 these atoms have left their sites in the clean stack, by up to 2.2 Å: in charge +4, +3 and +2, O88. The energies and levels of such a charge include that rearrangement."}, {"member": "N", "note": "In HSE06 these two charges are never the lowest together. In HSE06's charge +5 the passivant has left the vacancy's neighbours, and bonds only to O88 and O112. The stack's own O88 lies within 1.2 Å of the vacant site, so that charge's energies and levels aren't those of an open vacancy. Bare: In charge +2 and +1 the atoms ended in different forms in HSE06 and r²SCAN, so part of their difference is one of structure. With the passivant: In HSE06 these atoms have left their sites in the clean stack, by up to 2.8 Å: in charge +5, Zn64 and O88; in charge +4, N274 and O88; in charge +3, +2 and +1, O88. The energies and levels of such a charge include that rearrangement. With the passivant: In charge +5 and +4 the atoms ended in different forms in HSE06 and r²SCAN, so part of their difference is one of structure. With the passivant: In HSE06's charge +5 and +4 the stack has rebonded well beyond the defect, and an atom over 5 Å away has moved by over 1 Å. Its energy and levels include that rearrangement. ", "HSE06": 0.9, "HISS": 1.41, "TASK": -0.69, "r²SCAN": -0.19}]}, {"quantity": "the level +3/+2 with the passivant, in eV over the valence edge of amorphous InGaZn₄O₇", "methods_and_checks": ["Plane-wave PAW DFT, with waves that fade out about a cutoff of 510 eV and end at 561, the one k-point (¼, ¼, ¼) and 0.01 eV of Gaussian smearing. The meta-GGA r²SCAN and the screened hybrid HSE06 each relaxed all the atoms, at a fixed lattice. The learned potential PET-MAD proposed the forms. Each defect is in its lowest held charge, and a group such as OH is whole unless a note says otherwise. A layer's band edges are calculated apart, in the same functional on a k-mesh, and lined up by the potential at its inner atoms. They are the bulk material's, and lack a thin layer's confinement, though a monolayer's are those of the lone sheet. A crystal's have r²SCAN's shift from spin–orbit coupling, which nothing else has, and a glass's lie in the tails of its bands. Against 10 measured activation energies of H₂'s reaction with dangling bonds and of the H's loss, with zero-point terms, HSE06 was 0.35 eV off on average (16% of their size). That missed our marks, but beat predicting no change between like cases. The others' mean misses were: HISS 0.36 eV (17%), r²SCAN 0.39 eV (18%). At the Si and Ge of a channel, its barriers counted from H₂ in the gas were on average 0.33 eV too low (21%), and its energies to free an H atom 0.48 eV too high (18%). Some of the measured barriers count from H₂ dissolved in the oxide, which could move that first error by 0.1 eV (6%) either way. Those are all in Si, SiGe, SiC or SiO₂, and no other material's, passivant's or step's energy was checked. r²SCAN's anharmonic X–H stretches were on average 2.6% from 12 measured ones, some of them on free surfaces. That failed our check, as it did no better between like cases than predicting no change. Against 10 measured levels of dangling bonds at Si and SiC under SiO₂, HSE06 was 0.58 eV off on average (28% of the gap). That failed our check, as it did no better between like cases than predicting no change. On Si its +1/0 levels were on average 0.31 eV too low (28%), and its 0/−1 levels 0.13 eV too high (12%). On SiC those of a C adatom over a second-layer C, which may not be the measured centre, were 2.01 eV too high (62%). Against 46 measured levels of main-group defects in bulk crystals, placed in the middle of such stacks' channels, HSE06 gave a value for 43, and was 0.13 eV off on average (7% of the gap). That missed our marks, but beat predicting no change between like cases. Against 24 measured levels of transition metals placed likewise, HSE06 was 0.18 eV off on average (13% of the gap). That passed our check. Against 9 measured levels in insulators, which are less surely assigned, HSE06 gave a value for 7, and was 0.54 eV off on average (8% of the insulator's calculated gap), mostly too low. That missed our marks, but beat predicting no change between like cases. Against 36 measured valence offsets at insulators, HSE06 was 0.73 eV off on average (36% of their size), mostly too low. That missed our marks, but beat predicting no change between like cases. HSE06's isotropic hyperfine couplings were a median of 22% from 9 measured ones. That missed our marks, but beat predicting no change between like cases."], "members": [{"member": "2 H", "note": "In HSE06 these two charges are never the lowest together. In HSE06's charge +4 the passivant has left the vacancy's neighbours, and bonds only to O88 and O138. The stack's own O88 lies within 1.2 Å of the vacant site, so that charge's energies and levels aren't those of an open vacancy. In HSE06's charge +3 the passivant has left the vacancy's neighbours, and bonds only to O88 and O138. That charge's energies and levels are those of the open vacancy with the passivant beside it. In HSE06's charge +2 the passivant has left the vacancy's neighbours, and bonds only to O88 and O138. That charge's energies and levels are those of the open vacancy with the passivant beside it. Bare: In charge +2 and +1 the atoms ended in different forms in HSE06 and r²SCAN, so part of their difference is one of structure. With the passivant: In r²SCAN charge +2 lies 0.11 eV lower, by its relaxation alone, once the defect has moved to a site nearby, which isn't counted here. With the passivant: In HSE06 these atoms have left their sites in the clean stack, by up to 2.2 Å: in charge +4, +3 and +2, O88. The energies and levels of such a charge include that rearrangement.", "HSE06": 1.22, "HISS": 1.7, "TASK": 0.48, "r²SCAN": 0.44}, {"member": "H", "note": "In HSE06 these two charges are never the lowest together. In HSE06's charge +3 the passivant has left the vacancy's neighbours, and bonds only to O88. The stack's own O88 lies within 1.2 Å of the vacant site, so that charge's energies and levels aren't those of an open vacancy. In HSE06's charge +2 the passivant has left the vacancy's neighbours, and bonds only to O88. That charge's energies and levels are those of the open vacancy with the passivant beside it. In HSE06's charge +1 the passivant has left the vacancy's neighbours, and bonds only to O88. That charge's energies and levels are those of the open vacancy with the passivant beside it. Bare: In charge +2 and +1 the atoms ended in different forms in HSE06 and r²SCAN, so part of their difference is one of structure. With the passivant: In HSE06 these atoms have left their sites in the clean stack, by up to 2.2 Å: in charge +3, +2 and +1, O88. The energies and levels of such a charge include that rearrangement."}, {"member": "N", "note": "In HSE06 these two charges are never the lowest together. In HSE06's charge +5 the passivant has left the vacancy's neighbours, and bonds only to O88 and O112. The stack's own O88 lies within 1.2 Å of the vacant site, so that charge's energies and levels aren't those of an open vacancy. Bare: In charge +2 and +1 the atoms ended in different forms in HSE06 and r²SCAN, so part of their difference is one of structure. With the passivant: In HSE06 these atoms have left their sites in the clean stack, by up to 2.8 Å: in charge +5, Zn64 and O88; in charge +4, N274 and O88; in charge +3, +2 and +1, O88. The energies and levels of such a charge include that rearrangement. With the passivant: In charge +5 and +4 the atoms ended in different forms in HSE06 and r²SCAN, so part of their difference is one of structure. With the passivant: In HSE06's charge +5 and +4 the stack has rebonded well beyond the defect, and an atom over 5 Å away has moved by over 1 Å. Its energy and levels include that rearrangement. ", "HSE06": 1.12, "HISS": 1.56, "TASK": 0.47, "r²SCAN": 0.32}]}, {"quantity": "the level +2/+1 with the passivant, in eV over the valence edge of amorphous InGaZn₄O₇", "methods_and_checks": ["Plane-wave PAW DFT, with waves that fade out about a cutoff of 510 eV and end at 561, the one k-point (¼, ¼, ¼) and 0.01 eV of Gaussian smearing. The meta-GGA r²SCAN and the screened hybrid HSE06 each relaxed all the atoms, at a fixed lattice. The learned potential PET-MAD proposed the forms. Each defect is in its lowest held charge, and a group such as OH is whole unless a note says otherwise. A layer's band edges are calculated apart, in the same functional on a k-mesh, and lined up by the potential at its inner atoms. They are the bulk material's, and lack a thin layer's confinement, though a monolayer's are those of the lone sheet. A crystal's have r²SCAN's shift from spin–orbit coupling, which nothing else has, and a glass's lie in the tails of its bands. Against 10 measured activation energies of H₂'s reaction with dangling bonds and of the H's loss, with zero-point terms, HSE06 was 0.35 eV off on average (16% of their size). That missed our marks, but beat predicting no change between like cases. The others' mean misses were: HISS 0.36 eV (17%), r²SCAN 0.39 eV (18%). At the Si and Ge of a channel, its barriers counted from H₂ in the gas were on average 0.33 eV too low (21%), and its energies to free an H atom 0.48 eV too high (18%). Some of the measured barriers count from H₂ dissolved in the oxide, which could move that first error by 0.1 eV (6%) either way. Those are all in Si, SiGe, SiC or SiO₂, and no other material's, passivant's or step's energy was checked. r²SCAN's anharmonic X–H stretches were on average 2.6% from 12 measured ones, some of them on free surfaces. That failed our check, as it did no better between like cases than predicting no change. Against 10 measured levels of dangling bonds at Si and SiC under SiO₂, HSE06 was 0.58 eV off on average (28% of the gap). That failed our check, as it did no better between like cases than predicting no change. On Si its +1/0 levels were on average 0.31 eV too low (28%), and its 0/−1 levels 0.13 eV too high (12%). On SiC those of a C adatom over a second-layer C, which may not be the measured centre, were 2.01 eV too high (62%). Against 46 measured levels of main-group defects in bulk crystals, placed in the middle of such stacks' channels, HSE06 gave a value for 43, and was 0.13 eV off on average (7% of the gap). That missed our marks, but beat predicting no change between like cases. Against 24 measured levels of transition metals placed likewise, HSE06 was 0.18 eV off on average (13% of the gap). That passed our check. Against 9 measured levels in insulators, which are less surely assigned, HSE06 gave a value for 7, and was 0.54 eV off on average (8% of the insulator's calculated gap), mostly too low. That missed our marks, but beat predicting no change between like cases. Against 36 measured valence offsets at insulators, HSE06 was 0.73 eV off on average (36% of their size), mostly too low. That missed our marks, but beat predicting no change between like cases. HSE06's isotropic hyperfine couplings were a median of 22% from 9 measured ones. That missed our marks, but beat predicting no change between like cases."], "members": [{"member": "2 H", "note": "In HSE06 these two charges are never the lowest together. In HSE06's charge +4 the passivant has left the vacancy's neighbours, and bonds only to O88 and O138. The stack's own O88 lies within 1.2 Å of the vacant site, so that charge's energies and levels aren't those of an open vacancy. In HSE06's charge +3 the passivant has left the vacancy's neighbours, and bonds only to O88 and O138. That charge's energies and levels are those of the open vacancy with the passivant beside it. In HSE06's charge +2 the passivant has left the vacancy's neighbours, and bonds only to O88 and O138. That charge's energies and levels are those of the open vacancy with the passivant beside it. Bare: In charge +2 and +1 the atoms ended in different forms in HSE06 and r²SCAN, so part of their difference is one of structure. With the passivant: In r²SCAN charge +2 lies 0.11 eV lower, by its relaxation alone, once the defect has moved to a site nearby, which isn't counted here. With the passivant: In HSE06 these atoms have left their sites in the clean stack, by up to 2.2 Å: in charge +4, +3 and +2, O88. The energies and levels of such a charge include that rearrangement.", "HSE06": 3.82, "HISS": 4.34, "r²SCAN": 2.68}, {"member": "H", "note": "In HSE06 these two charges are never the lowest together. In HSE06's charge +3 the passivant has left the vacancy's neighbours, and bonds only to O88. The stack's own O88 lies within 1.2 Å of the vacant site, so that charge's energies and levels aren't those of an open vacancy. In HSE06's charge +2 the passivant has left the vacancy's neighbours, and bonds only to O88. That charge's energies and levels are those of the open vacancy with the passivant beside it. In HSE06's charge +1 the passivant has left the vacancy's neighbours, and bonds only to O88. That charge's energies and levels are those of the open vacancy with the passivant beside it. Bare: In charge +2 and +1 the atoms ended in different forms in HSE06 and r²SCAN, so part of their difference is one of structure. With the passivant: In HSE06 these atoms have left their sites in the clean stack, by up to 2.2 Å: in charge +3, +2 and +1, O88. The energies and levels of such a charge include that rearrangement.", "HSE06": 1.64, "HISS": 2.1, "TASK": 0.9, "r²SCAN": 0.85}, {"member": "N", "note": "In HSE06's charge +5 the passivant has left the vacancy's neighbours, and bonds only to O88 and O112. The stack's own O88 lies within 1.2 Å of the vacant site, so that charge's energies and levels aren't those of an open vacancy. Bare: In charge +2 and +1 the atoms ended in different forms in HSE06 and r²SCAN, so part of their difference is one of structure. With the passivant: In HSE06 these atoms have left their sites in the clean stack, by up to 2.8 Å: in charge +5, Zn64 and O88; in charge +4, N274 and O88; in charge +3, +2 and +1, O88. The energies and levels of such a charge include that rearrangement. With the passivant: In charge +5 and +4 the atoms ended in different forms in HSE06 and r²SCAN, so part of their difference is one of structure. With the passivant: In HSE06's charge +5 and +4 the stack has rebonded well beyond the defect, and an atom over 5 Å away has moved by over 1 Å. Its energy and levels include that rearrangement. ", "HSE06": 1.33, "HISS": 1.78, "TASK": 0.46, "r²SCAN": 0.43}]}, {"quantity": "the level +1/0 with the passivant, in eV over the valence edge of amorphous InGaZn₄O₇", "methods_and_checks": ["Plane-wave PAW DFT, with waves that fade out about a cutoff of 510 eV and end at 561, the one k-point (¼, ¼, ¼) and 0.01 eV of Gaussian smearing. The meta-GGA r²SCAN and the screened hybrid HSE06 each relaxed all the atoms, at a fixed lattice. The learned potential PET-MAD proposed the forms. Each defect is in its lowest held charge, and a group such as OH is whole unless a note says otherwise. A layer's band edges are calculated apart, in the same functional on a k-mesh, and lined up by the potential at its inner atoms. They are the bulk material's, and lack a thin layer's confinement, though a monolayer's are those of the lone sheet. A crystal's have r²SCAN's shift from spin–orbit coupling, which nothing else has, and a glass's lie in the tails of its bands. Against 10 measured activation energies of H₂'s reaction with dangling bonds and of the H's loss, with zero-point terms, HSE06 was 0.35 eV off on average (16% of their size). That missed our marks, but beat predicting no change between like cases. The others' mean misses were: HISS 0.36 eV (17%), r²SCAN 0.39 eV (18%). At the Si and Ge of a channel, its barriers counted from H₂ in the gas were on average 0.33 eV too low (21%), and its energies to free an H atom 0.48 eV too high (18%). Some of the measured barriers count from H₂ dissolved in the oxide, which could move that first error by 0.1 eV (6%) either way. Those are all in Si, SiGe, SiC or SiO₂, and no other material's, passivant's or step's energy was checked. r²SCAN's anharmonic X–H stretches were on average 2.6% from 12 measured ones, some of them on free surfaces. That failed our check, as it did no better between like cases than predicting no change. Against 10 measured levels of dangling bonds at Si and SiC under SiO₂, HSE06 was 0.58 eV off on average (28% of the gap). That failed our check, as it did no better between like cases than predicting no change. On Si its +1/0 levels were on average 0.31 eV too low (28%), and its 0/−1 levels 0.13 eV too high (12%). On SiC those of a C adatom over a second-layer C, which may not be the measured centre, were 2.01 eV too high (62%). Against 46 measured levels of main-group defects in bulk crystals, placed in the middle of such stacks' channels, HSE06 gave a value for 43, and was 0.13 eV off on average (7% of the gap). That missed our marks, but beat predicting no change between like cases. Against 24 measured levels of transition metals placed likewise, HSE06 was 0.18 eV off on average (13% of the gap). That passed our check. Against 9 measured levels in insulators, which are less surely assigned, HSE06 gave a value for 7, and was 0.54 eV off on average (8% of the insulator's calculated gap), mostly too low. That missed our marks, but beat predicting no change between like cases. Against 36 measured valence offsets at insulators, HSE06 was 0.73 eV off on average (36% of their size), mostly too low. That missed our marks, but beat predicting no change between like cases. HSE06's isotropic hyperfine couplings were a median of 22% from 9 measured ones. That missed our marks, but beat predicting no change between like cases."], "members": [{"member": "2 H", "note": "In HSE06 these two charges are never the lowest together. In HSE06's charge +4 the passivant has left the vacancy's neighbours, and bonds only to O88 and O138. The stack's own O88 lies within 1.2 Å of the vacant site, so that charge's energies and levels aren't those of an open vacancy. In HSE06's charge +3 the passivant has left the vacancy's neighbours, and bonds only to O88 and O138. That charge's energies and levels are those of the open vacancy with the passivant beside it. In HSE06's charge +2 the passivant has left the vacancy's neighbours, and bonds only to O88 and O138. That charge's energies and levels are those of the open vacancy with the passivant beside it. Bare: In charge +2 and +1 the atoms ended in different forms in HSE06 and r²SCAN, so part of their difference is one of structure. With the passivant: In r²SCAN charge +2 lies 0.11 eV lower, by its relaxation alone, once the defect has moved to a site nearby, which isn't counted here. With the passivant: In HSE06 these atoms have left their sites in the clean stack, by up to 2.2 Å: in charge +4, +3 and +2, O88. The energies and levels of such a charge include that rearrangement.", "HISS": 2.33, "TASK": 1.18, "r²SCAN": 1.04}, {"member": "N", "note": "In HSE06 these two charges are never the lowest together. In HSE06's charge +5 the passivant has left the vacancy's neighbours, and bonds only to O88 and O112. The stack's own O88 lies within 1.2 Å of the vacant site, so that charge's energies and levels aren't those of an open vacancy. Bare: In charge +2 and +1 the atoms ended in different forms in HSE06 and r²SCAN, so part of their difference is one of structure. With the passivant: In HSE06 these atoms have left their sites in the clean stack, by up to 2.8 Å: in charge +5, Zn64 and O88; in charge +4, N274 and O88; in charge +3, +2 and +1, O88. The energies and levels of such a charge include that rearrangement. With the passivant: In charge +5 and +4 the atoms ended in different forms in HSE06 and r²SCAN, so part of their difference is one of structure. With the passivant: In HSE06's charge +5 and +4 the stack has rebonded well beyond the defect, and an atom over 5 Å away has moved by over 1 Å. Its energy and levels include that rearrangement. ", "HISS": 2.52, "TASK": 0.69, "r²SCAN": 0.8}]}]}